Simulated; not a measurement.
{"material": "LaAl₀.₅Sc₀.₅O₃/Sr₀.₅Ca₀.₅HfO₃ on Sr₀.₅Ca₀.₅HfO₃(001)", "family": "junctions of perovskite oxides", "design": {"substrate": "Sr0.5Ca0.5HfO3", "face": "001", "first": "LaAl0.5Sc0.5O3", "second": "Sr0.5Ca0.5HfO3"}, "junction": "LaAl₀.₅Sc₀.₅O₃/Sr₀.₅Ca₀.₅HfO₃ on Sr₀.₅Ca₀.₅HfO₃(001)", "structure": "perovskite", "substrate": "Sr₀.₅Ca₀.₅HfO₃", "face": "(001)", "method": {"program": "dft", "version": "0.2.0 for most permittivities and relaxations of superlattices", "settings": "PAW at 520 eV. Each layer is relaxed in r²SCAN as a strained bulk crystal. Its band edges are those of a dielectric-dependent hybrid, which is PBE0 with its share of exact exchange set once to the inverse of the layer's electronic permittivity in r²SCAN. r²SCAN adds the shifts from a finer k-mesh and from spin–orbit coupling. The potentials at the atoms of an r²SCAN superlattice line up the two layers, whose middles are held while the interfaces relax, and the barriers are the mean of its two interfaces'."}, "check_against_measurements": {"summary": "The barrier for holes was compared with five measured junctions (Schafranek et al., 2011; Treske et al., 2015; Baniecki et al., 2017; Kim et al., 2019; Hoffmann et al., 2026), which are too few for a verdict. Two of the five are photoemission values that their authors think 0.3 and 0.4 eV too small, and two more junctions were left out since laboratories disagree. Its mean error was 0.58 eV in a value, more than the measured values' mean size of 0.34 eV, and 0.43 eV in a change between two junctions, which beats predicting no change (0.73 eV) only through one of the five. Two barriers calculated as 1.1 eV were measured as 0.16 and 0.30 eV, and one calculated as −0.54 eV as 0.15 eV. HSE06, which hadn't been chosen beforehand, did better on the same five, with 0.37 eV in a value and 0.16 eV in a change. The barrier for electrons did worse than predicting no change, with a mean error of 1.2 eV on six junctions, whose values were derived from valence offsets and gaps, or from tunnelling fits that their authors call underestimates (Kim et al., 2017 and 2019; Cho et al., 2021). Alloys and the gaps are unchecked.", "properties": {"barrier for holes": {"bar": "missed, with too few cases, an error in a change of 0.43 eV, against a bar of 0.35 and 0.73 for predicting no change, and an error in a value of 0.58 eV, against a bar of 0.17", "least_change_taken_as_resolved": "0.75 eV"}}, "failed": {"barrier for electrons": "an error in a change of 0.83 eV, against a bar of 0.13 and 0.27 for predicting no change"}}, "warnings": "An alloy is one small ordered cell, the interfaces are undoped, and the atoms don't vibrate. Whether a layer could be grown, or would relax its strain, separate or take another structure, is untested. Each bulk layer keeps a centre of inversion, so a ferroelectric is calculated unpolarised. The superlattice's free planes can polarise. In five junctions with a titanate, barring their moves in the plane changed the r²SCAN line-up by up to 0.05 eV. Relaxed in the DFT code's r²SCAN, eleven alloys' lattice constants lay from 0.1% below to 0.8% above the interpolated ones, so an alloy's strains can be out by that much. Two B cations in equal amounts are in rock-salt order, whose gap may be far from a random alloy's. The layers share an AO plane at one interface and a BO₂ plane at the other, and the barriers are the mean of the two. Those planes leave no charge even where the cations' valences differ, so any electron gas is left out.", "definitions": "The barrier for electrons is the second layer's conduction edge less the first's, and that for holes is the first's valence edge less the second's. Of the four methods, the last is the result, and the only one that the check against measurements speaks of. The substrate only sets the lattice in the plane. Strain is positive under tension, against a lattice that in an alloy is interpolated linearly between calculated ones.", "barriers_from_the_first_layer_into_the_second_eV": {"r²SCAN": {"electrons": -0.204, "holes": 0.327}, "HSE06": {"electrons": -0.181, "holes": 0.334}, "dielectric-dependent hybrid": {"electrons": -0.103, "holes": 0.471}, "that hybrid with spin–orbit coupling": {"electrons": -0.146, "holes": 0.436}}, "calculated_alignment": "staggered (type II)", "layers": [{"material": "LaAl₀.₅Sc₀.₅O₃", "is_an_ordered_model_of_an_alloy": true, "strains_along_the_cell_vectors_in_the_plane_percent": [2.92, 2.92], "principal_strains_in_the_plane_percent": [2.92, 2.92], "strain_along_the_growth_percent": -2.01, "mean_bonds_A": {"Al–O": 1.95, "Sc–O": 2.109}, "mean_B_O_B_angles_degrees": {"in the plane": 158.0, "across the plane": 153.2}, "electronic_permittivity_r2scan": 4.53, "share_of_exact_exchange": 0.221, "orbitals_of_the_edges_r2scan": {"valence": {"O 2p": 0.955, "La 5p": 0.02, "La 5d": 0.018, "La 4f": 0.005}, "conduction": {"O 2p": 0.029, "Sc 3d": 0.378, "La 5d": 0.067, "La 4f": 0.523}}, "gap_eV": {"r²SCAN": 4.651, "HSE06": 5.709, "dielectric-dependent hybrid": 6.195, "that hybrid with spin–orbit coupling": 6.202}, "structure_before_relaxing_A": {"symbols": ["O", "O", "O", "O", "O", "O", "O", "O", "O", "O", "O", "O", "Al", "Sc", "Sc", "Al", "La", "La", "La", "La"], "cell": [[5.71, 0.0, 0.0], [0.0, 5.71, 0.0], [0.0, 0.0, 7.711671]], "positions": [[1.28475, 1.57025, -0.192793], [4.13975, 1.28475, 0.192793], [1.57025, 4.42525, -0.192793], [4.42525, 4.13975, 0.192793], [0.285498, 0.0, 1.927918], [2.569502, 2.855, 1.927918], [1.28475, 1.57025, 4.048629], [4.13975, 1.28475, 3.663042], [1.57025, 4.42525, 4.048629], [4.42525, 4.13975, 3.663042], [-0.285498, 0.0, 5.783753], [3.140498, 2.855, 5.783753], [0.0, 0.0, 0.0], [2.855, 2.855, 0.0], [0.0, 0.0, 3.855836], [2.855, 2.855, 3.855836], [2.855, 0.0, 1.927918], [0.0, 2.855, 1.927918], [2.855, 0.0, 5.783753], [0.0, 2.855, 5.783753]]}, "structure_after_relaxing_A": {"symbols": ["O", "O", "O", "O", "O", "O", "O", "O", "O", "O", "O", "O", "Al", "Sc", "Sc", "Al", "La", "La", "La", "La"], "cell": [[5.71, 0.0, 0.0], [0.0, 5.71, 0.0], [-0.006288, 0.0, 7.687971]], "positions": [[1.201626, 1.549895, 7.367311], [4.180831, 1.209814, 0.309851], [1.522881, 4.500186, 7.37812], [4.502085, 4.160105, 0.32066], [0.444914, 0.099808, 1.829064], [2.406942, 2.954808, 2.014922], [1.322687, 1.645186, 4.153837], [4.059771, 1.305105, 3.523326], [1.643941, 4.404895, 4.164645], [4.381025, 4.064814, 3.534134], [5.258798, -0.099808, 5.858907], [3.29677, 2.755192, 5.673049], [0.0, 0.0, 0.0], [2.855, 2.855, -0.0], [-0.003144, 0.0, 3.843986], [2.851856, 2.855, 3.843986], [2.882051, -0.17094, 1.92612], [-0.030195, 2.68406, 1.917866], [2.821661, 0.17094, 5.761851], [0.023906, 3.02594, 5.770105]]}}, {"material": "Sr₀.₅Ca₀.₅HfO₃", "is_an_ordered_model_of_an_alloy": true, "strains_along_the_cell_vectors_in_the_plane_percent": [0.0, 0.0], "principal_strains_in_the_plane_percent": [0.0, 0.0], "strain_along_the_growth_percent": 0.19, "mean_bonds_A": {"Hf–O": 2.083}, "mean_B_O_B_angles_degrees": {"in the plane": 151.8, "across the plane": 151.9}, "electronic_permittivity_r2scan": 4.09, "share_of_exact_exchange": 0.245, "orbitals_of_the_edges_r2scan": {"valence": {"O 2p": 0.981, "Hf 5p": 0.007, "Hf 4f": 0.009}, "conduction": {"O 2p": 0.031, "Hf 5d": 0.968}}, "gap_eV": {"r²SCAN": 4.775, "HSE06": 5.863, "dielectric-dependent hybrid": 6.564, "that hybrid with spin–orbit coupling": 6.492}, "structure_before_relaxing_A": {"symbols": ["O", "O", "O", "O", "O", "O", "O", "O", "O", "O", "O", "O", "Hf", "Hf", "Hf", "Hf", "Sr", "Ca", "Sr", "Ca"], "cell": [[5.71, 0.0, 0.0], [0.0, 5.71, 0.0], [0.0, 0.0, 8.076]], "positions": [[1.28475, 1.57025, -0.201879], [4.13975, 1.28475, 0.201879], [1.57025, 4.42525, -0.201879], [4.42525, 4.13975, 0.201879], [0.28553, 0.0, 2.019], [2.56947, 2.855, 2.019], [1.28475, 1.57025, 4.239879], [4.13975, 1.28475, 3.836121], [1.57025, 4.42525, 4.239879], [4.42525, 4.13975, 3.836121], [-0.28553, 0.0, 6.057], [3.14053, 2.855, 6.057], [0.0, 0.0, 0.0], [2.855, 2.855, 0.0], [0.0, 0.0, 4.038], [2.855, 2.855, 4.038], [2.855, 0.0, 2.019], [0.0, 2.855, 2.019], [2.855, 0.0, 6.057], [0.0, 2.855, 6.057]]}, "structure_after_relaxing_A": {"symbols": ["O", "O", "O", "O", "O", "O", "O", "O", "O", "O", "O", "O", "Hf", "Hf", "Hf", "Hf", "Sr", "Ca", "Sr", "Ca"], "cell": [[5.71, 0.0, 0.0], [0.0, 5.71, 0.0], [0.0, 0.0, 8.091514]], "positions": [[1.161416, 1.694394, 7.667524], [4.02748, 1.173497, 0.265478], [1.68252, 4.536503, 7.826037], [4.548584, 4.015606, 0.42399], [0.415022, 0.261975, 2.022879], [2.334186, 2.880703, 2.022879], [1.161416, 1.694394, 4.469747], [4.02748, 1.173497, 3.78028], [1.68252, 4.536503, 4.311235], [4.548584, 4.015606, 3.621767], [5.294978, -0.261975, 6.068636], [3.375814, 2.829297, 6.068636], [0.0, 0.0, -0.0], [2.855, 2.855, -0.0], [0.0, 0.0, 4.045757], [2.855, 2.855, 4.045757], [2.888147, -0.187887, 2.022879], [-0.024605, 2.652103, 2.022879], [2.821853, 0.187887, 6.068636], [0.024605, 3.057897, 6.068636]]}}], "superlattice": {"thicknesses_A": {"LaAl₀.₅Sc₀.₅O₃": 21.1, "Sr₀.₅Ca₀.₅HfO₃": 26.3}, "atoms_held": [1, 3, 6, 8, 11, 14, 17, 20, 23, 26, 29, 31, 34, 36, 39, 42, 45, 48, 51, 53, 56, 59, 63, 66, 70, 73, 76, 79, 82, 85, 89, 92, 95, 98, 102, 105, 108, 111, 115, 118], "structure_before_relaxing_A": {"symbols": ["O", "O", "O", "O", "O", "O", "O", "O", "O", "O", "O", "O", "O", "O", "O", "O", "O", "O", "O", "O", "O", "O", "O", "O", "O", "O", "O", "O", "O", "O", "O", "O", "O", "Al", "Al", "Al", "Sc", "Sc", "Sc", "Sc", "Sc", "Al", "Al", "Al", "La", "La", "La", "La", "La", "La", "La", "La", "La", "La", "La", "O", "O", "O", "O", "O", "O", "O", "O", "O", "O", "O", "O", "O", "O", "O", "O", "O", "O", "O", "O", "O", "O", "O", "O", "O", "O", "O", "O", "O", "O", "O", "O", "O", "O", "O", "O", "O", "O", "O", "Hf", "Hf", "Hf", "Hf", "Hf", "Hf", "Hf", "Hf", "Hf", "Hf", "Hf", "Hf", "Hf", "Sr", "Sr", "Sr", "Ca", "Ca", "Ca", "Sr", "Sr", "Sr", "Sr", "Ca", "Ca", "Ca"], "cell": [[5.71, 0.0, 0.0], [0.0, 5.71, 0.0], [-0.017292, 0.0, 47.439341]], "positions": [[1.190622, 1.549895, 47.118681], [1.201626, 1.549895, 7.367311], [1.195338, 1.549895, 15.055282], [4.174543, 1.209814, 7.997822], [4.168255, 1.209814, 15.685793], [1.511877, 4.500186, 47.12949], [1.522881, 4.500186, 7.37812], [1.516593, 4.500186, 15.066091], [4.495797, 4.160105, 8.008631], [4.489509, 4.160105, 15.696602], [0.444914, 0.099808, 1.829064], [0.438626, 0.099808, 9.517035], [0.432338, 0.099808, 17.205006], [2.406942, 2.954808, 2.014922], [2.400654, 2.954808, 9.702893], [2.394366, 2.954808, 17.390864], [1.322687, 1.645186, 4.153837], [1.316399, 1.645186, 11.841808], [1.310111, 1.645186, 19.529779], [4.059771, 1.305105, 3.523326], [4.053483, 1.305105, 11.211297], [4.047195, 1.305105, 18.899268], [1.643941, 4.404895, 4.164645], [1.637653, 4.404895, 11.852616], [1.631365, 4.404895, 19.540587], [4.381025, 4.064814, 3.534134], [4.374737, 4.064814, 11.222105], [4.368449, 4.064814, 18.910076], [5.258798, 5.610192, 5.858907], [5.25251, 5.610192, 13.546878], [3.29677, 2.755192, 5.673049], [3.290482, 2.755192, 13.36102], [3.284194, 2.755192, 21.048991], [0.0, 0.0, -0.0], [5.703712, 0.0, 7.687971], [5.697424, 0.0, 15.375942], [2.848712, 2.855, 7.687971], [2.842424, 2.855, 15.375942], [5.706856, 0.0, 3.843986], [5.700568, 0.0, 11.531957], [5.69428, 0.0, 19.219928], [2.851856, 2.855, 3.843986], [2.845568, 2.855, 11.531957], [2.83928, 2.855, 19.219928], [2.882051, 5.53906, 1.92612], [2.875763, 5.53906, 9.614091], [2.869475, 5.53906, 17.302062], [5.679805, 2.68406, 1.917866], [5.673517, 2.68406, 9.605837], [5.667229, 2.68406, 17.293808], [2.821661, 0.17094, 5.761851], [2.815373, 0.17094, 13.449822], [0.023906, 3.02594, 5.770105], [0.017618, 3.02594, 13.458076], [0.01133, 3.02594, 21.146047], [1.144124, 1.694394, 22.740808], [1.144124, 1.694394, 30.832322], [1.144124, 1.694394, 38.923836], [4.010188, 1.173497, 23.430276], [4.010188, 1.173497, 31.52179], [4.010188, 1.173497, 39.613304], [4.02748, 1.173497, 0.265478], [1.665228, 4.536503, 22.899321], [1.665228, 4.536503, 30.990835], [1.665228, 4.536503, 39.082349], [4.531292, 4.015606, 23.588788], [4.531292, 4.015606, 31.680302], [4.531292, 4.015606, 39.771816], [4.548584, 4.015606, 0.42399], [0.39773, 0.261975, 25.187677], [0.39773, 0.261975, 33.279191], [0.39773, 0.261975, 41.370705], [2.316894, 2.880703, 25.187677], [2.316894, 2.880703, 33.279191], [2.316894, 2.880703, 41.370705], [1.144124, 1.694394, 27.634545], [1.144124, 1.694394, 35.726059], [1.144124, 1.694394, 43.817573], [4.010188, 1.173497, 26.945078], [4.010188, 1.173497, 35.036592], [4.010188, 1.173497, 43.128106], [1.665228, 4.536503, 27.476033], [1.665228, 4.536503, 35.567547], [1.665228, 4.536503, 43.659061], [4.531292, 4.015606, 26.786565], [4.531292, 4.015606, 34.878079], [4.531292, 4.015606, 42.969593], [5.277686, 5.448025, 21.14192], [5.277686, 5.448025, 29.233434], [5.277686, 5.448025, 37.324948], [5.277686, 5.448025, 45.416462], [3.358522, 2.829297, 29.233434], [3.358522, 2.829297, 37.324948], [3.358522, 2.829297, 45.416462], [5.692708, -0.0, 23.164798], [5.692708, -0.0, 31.256312], [5.692708, -0.0, 39.347826], [2.837708, 2.855, 23.164798], [2.837708, 2.855, 31.256312], [2.837708, 2.855, 39.347826], [2.855, 2.855, -0.0], [5.692708, -0.0, 27.210555], [5.692708, -0.0, 35.302069], [5.692708, -0.0, 43.393583], [2.837708, 2.855, 27.210555], [2.837708, 2.855, 35.302069], [2.837708, 2.855, 43.393583], [2.870855, 5.522113, 25.187677], [2.870855, 5.522113, 33.279191], [2.870855, 5.522113, 41.370705], [5.668103, 2.652103, 25.187677], [5.668103, 2.652103, 33.279191], [5.668103, 2.652103, 41.370705], [2.804561, 0.187887, 21.14192], [2.804561, 0.187887, 29.233434], [2.804561, 0.187887, 37.324948], [2.804561, 0.187887, 45.416462], [0.007313, 3.057897, 29.233434], [0.007313, 3.057897, 37.324948], [0.007313, 3.057897, 45.416462]]}, "structure_after_relaxing_A": {"symbols": ["O", "O", "O", "O", "O", "O", "O", "O", "O", "O", "O", "O", "O", "O", "O", "O", "O", "O", "O", "O", "O", "O", "O", "O", "O", "O", "O", "O", "O", "O", "O", "O", "O", "Al", "Al", "Al", "Sc", "Sc", "Sc", "Sc", "Sc", "Al", "Al", "Al", "La", "La", "La", "La", "La", "La", "La", "La", "La", "La", "La", "O", "O", "O", "O", "O", "O", "O", "O", "O", "O", "O", "O", "O", "O", "O", "O", "O", "O", "O", "O", "O", "O", "O", "O", "O", "O", "O", "O", "O", "O", "O", "O", "O", "O", "O", "O", "O", "O", "O", "Hf", "Hf", "Hf", "Hf", "Hf", "Hf", "Hf", "Hf", "Hf", "Hf", "Hf", "Hf", "Hf", "Sr", "Sr", "Sr", "Ca", "Ca", "Ca", "Sr", "Sr", "Sr", "Sr", "Ca", "Ca", "Ca"], "cell": [[5.71, 0.0, 0.0], [0.0, 5.71, 0.0], [-0.017292, 0.0, 47.439341]], "positions": [[1.180965, 1.563191, 47.10282], [1.201626, 1.549895, 7.367311], [1.186958, 1.555852, 15.043037], [4.174543, 1.209814, 7.997822], [4.161266, 1.202664, 15.680199], [1.467614, 4.433085, 47.182312], [1.522881, 4.500186, 7.37812], [1.519696, 4.505677, 15.067367], [4.495797, 4.160105, 8.008631], [4.489054, 4.162489, 15.692856], [0.415974, 0.112505, 1.791077], [0.438626, 0.099808, 9.517035], [0.428857, 0.103405, 17.189767], [2.426304, 2.901646, 1.979966], [2.400654, 2.954808, 9.702893], [2.402937, 2.914338, 17.371234], [1.325439, 1.640101, 4.135968], [1.316399, 1.645186, 11.841808], [1.316653, 1.621874, 19.501726], [4.058373, 1.304149, 3.51213], [4.053483, 1.305105, 11.211297], [4.09866, 1.373715, 18.928221], [1.648294, 4.398472, 4.122725], [1.637653, 4.404895, 11.852616], [1.539983, 4.310135, 19.472112], [4.375048, 4.060011, 3.5074], [4.374737, 4.064814, 11.222105], [4.311149, 4.101248, 18.896132], [5.261779, 5.605153, 5.844848], [5.25251, 5.610192, 13.546878], [3.295086, 2.757645, 5.663855], [3.290482, 2.755192, 13.36102], [3.260587, 2.821283, 21.120489], [0.000387, -0.008556, -0.081555], [5.703712, 0.0, 7.687971], [5.694298, 0.006325, 15.369082], [2.848712, 2.855, 7.687971], [2.842726, 2.857833, 15.374625], [5.702796, -0.000813, 3.815499], [5.700568, 0.0, 11.531957], [5.702676, -0.004362, 19.189674], [2.855462, 2.850865, 3.832143], [2.845568, 2.855, 11.531957], [2.819785, 2.852432, 19.213387], [2.869831, 5.56141, 1.910951], [2.875763, 5.53906, 9.614091], [2.872956, 5.55962, 17.308598], [5.662285, 2.688316, 1.867174], [5.673517, 2.68406, 9.605837], [5.675151, 2.705804, 17.288513], [2.81944, 0.167994, 5.755564], [2.815373, 0.17094, 13.449822], [0.024779, 3.022993, 5.758518], [0.017618, 3.02594, 13.458076], [0.000738, 2.998172, 21.022453], [1.137184, 1.689479, 22.785091], [1.144124, 1.694394, 30.832322], [1.142435, 1.694848, 38.932044], [4.019851, 1.17222, 23.452263], [4.010188, 1.173497, 31.52179], [3.999615, 1.16833, 39.614063], [4.164544, 1.242603, 0.280137], [1.666904, 4.52402, 22.902775], [1.665228, 4.536503, 30.990835], [1.664441, 4.539489, 39.093649], [4.552272, 3.978058, 23.568367], [4.531292, 4.015606, 31.680302], [4.531591, 4.012657, 39.788327], [4.412986, 4.192749, 0.325453], [0.409057, 0.252376, 25.21367], [0.39773, 0.261975, 33.279191], [0.375835, 0.267842, 41.404252], [2.315689, 2.884753, 25.191984], [2.316894, 2.880703, 33.279191], [2.320759, 2.882224, 41.379226], [1.140545, 1.693501, 27.639738], [1.144124, 1.694394, 35.726059], [1.120279, 1.728436, 43.834371], [4.010995, 1.171528, 26.94526], [4.010188, 1.173497, 35.036592], [3.983798, 1.164025, 43.165748], [1.663879, 4.532274, 27.489634], [1.665228, 4.536503, 35.567547], [1.662911, 4.547742, 43.679097], [4.52714, 4.014773, 26.786527], [4.531292, 4.015606, 34.878079], [4.52829, 4.022917, 43.034213], [5.291418, 5.5083, 21.21118], [5.270901, 5.442863, 29.238914], [5.277686, 5.448025, 37.324948], [5.323688, 5.521691, 45.510367], [3.361535, 2.824315, 29.234032], [3.358522, 2.829297, 37.324948], [3.346025, 2.832794, 45.41025], [5.695425, -0.017675, 23.199864], [5.692708, 0.0, 31.256312], [5.690904, 0.003494, 39.372008], [2.841145, 2.838026, 23.162733], [2.837708, 2.855, 31.256312], [2.838367, 2.856686, 39.3508], [2.808616, 2.848067, -0.081082], [5.690482, -0.006762, 27.226084], [5.692708, 0.0, 35.302069], [5.683745, 0.018113, 43.472201], [2.835614, 2.851265, 27.215426], [2.837708, 2.855, 35.302069], [2.822826, 2.850861, 43.391643], [2.867665, 5.513548, 25.19907], [2.870855, 5.522113, 33.279191], [2.864343, 5.527505, 41.392169], [5.670169, 2.634142, 25.21291], [5.668103, 2.652103, 33.279191], [5.668275, 2.66187, 41.411994], [2.815203, 0.130902, 21.053421], [2.803999, 0.188435, 29.241572], [2.804561, 0.187887, 37.324948], [2.811623, 0.128938, 45.467201], [0.007457, 3.055375, 29.246169], [0.007313, 3.057897, 37.324948], [-0.002341, 3.090852, 45.464489]]}}, "run_times": ["r²SCAN relaxation of a strained layer in the DFT code, 4 runs (20 atoms): 48 to 128 s each on 16 vCPUs (AMD EPYC, Intel Xeon).", "r²SCAN bands and permittivity of a strained layer in the DFT code, 2 runs (20 atoms): 122 to 167 s each on 16 vCPUs (AMD EPYC, Intel Xeon).", "r²SCAN, HSE06, dielectric-dependent hybrid and spin–orbit levels of a strained layer in the DFT code, 2 runs (20 atoms): 139 to 254 s each on 16 vCPUs (AMD EPYC).", "r²SCAN relaxation of the superlattice (120 atoms): 532 s on 16 vCPUs (Intel Xeon)."]}